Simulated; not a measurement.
{"material": "amorphous P₀.₇Al₀.₃O₂.₂ on GaN", "family": "amorphous insulators on GaN and silicon carbide", "design": {"channel": "GaN", "host": "P", "guest": "Al", "share": 0.3, "nitrogen": 0}, "what": "one periodic stack of amorphous P₀.₇Al₀.₃O₂.₂ and GaN(0001), with two interfaces", "formula": "Al11Ga120H18N120O88P25", "method": "Quenched from the melt with the learned potential PET-MAD, and partly relaxed in r²SCAN with the channel's inner planes held. The barriers use this stack's line-up, HSE06 edges for the channel, and dielectric-dependent PBE0 edges for the vibrating glass. The channel is two mirrored halves, whose backs are capped with hydrogen and face each other across a gap.", "check_against_measurements": {"summary": "Barriers for holes were compared with 18 photoemission values from three groups, mostly of simple oxides on GaN. A change of insulator within one group's values was 0.63 eV off, against 1.03 eV for predicting no change, but among the metal oxides alone it was hardly better than predicting no change. Barriers for electrons failed the same check (1.6 eV off, no better than no change), and oxynitrides, the interface's own dipole and the other properties are unchecked.", "properties": {"barrier for holes": {"bar": "missed, with an error in a change of 0.63 eV, where 0.5 was allowed and predicting no change gives 1.03", "least_change_taken_as_resolved": "0.65 eV"}}, "failed": {"barrier for electrons": "an error in a change of 1.63 eV, against a bar of 0.50 and 1.60 for predicting no change"}}, "known_limit": "Against 12 measured cases on GaN and SiC, ten of this method's conduction edges were within about 0.8 eV, as often high as low. MgO's was about 3 eV too low, and that of an oxide of Al and Ti 1.5 eV too high. So a change in the barrier for electrons between insulators was no better than predicting none.", "caveats": ["By our own rule, a cell is partly crystallised if its cations' strongest Bragg peak is over half a perfect crystal's. Glassy ones have 0.15 to 0.4 of it, and some lie between.", "The hybrid's gaps of these glasses can miss those of real films by about 2 eV either way. Silica's is 9.9 eV against a measured 8.9 (Afanas'ev and Stesmans, 2000), and MgO's barriers on GaN are 2.3 eV for holes and 0.1 for electrons, against a measured 1.2 and 2.8 (Supardan and colleagues, 2019)."], "quench_ps": 13.8, "partly_crystallised": false, "strongest_bragg_peak_of_the_cations": 0.209, "barriers_ev": {"electrons": 4.524, "holes": 1.467}, "r2scan_gap_at_one_k_point_ev": 0.503, "largest_force_left_ev_angstrom": 0.117, "structure_from_learned_potential": {"lattice_angstrom": [[9.567, 5.524, 0.0], [-9.567, 5.524, 0.0], [0.0, 0.0, 46.563]], "sites_fractional": [["Ga", 0.9974, 0.5016, 0.601], ["Ga", 0.1654, 0.8331, 0.6007], ["Ga", 0.9978, 0.9994, 0.6029], ["Ga", 0.1562, 0.327, 0.6081], ["Ga", 0.3302, 0.66, 0.6038], ["Ga", 0.339, 0.1678, 0.6014], ["Ga", 0.4966, 0.4964, 0.6016], ["Ga", 0.6622, 0.8305, 0.601], ["Ga", 0.4948, 0.9961, 0.6003], ["Ga", 0.6699, 0.3371, 0.6041], ["Ga", 0.831, 0.6699, 0.6035], ["Ga", 0.8255, 0.1598, 0.6035], ["N", 0.168, 0.6669, 0.589], ["N", 0.331, 0.9985, 0.5875], ["N", 0.1679, 0.1657, 0.5909], ["N", 0.3254, 0.4907, 0.5901], ["N", 0.493, 0.8261, 0.5877], ["N", 0.5039, 0.3346, 0.5882], ["N", 0.6632, 0.6647, 0.5889], ["N", 0.8319, 0.998, 0.5884], ["N", 0.663, 0.1673, 0.5891], ["N", 0.8311, 0.5051, 0.5884], ["N", 0.9983, 0.8329, 0.5889], ["N", 0.9926, 0.3294, 0.5901], ["Ga", 0.1676, 0.6667, 0.5468], ["Ga", 0.3333, 0.0001, 0.5461], ["Ga", 0.1669, 0.1673, 0.5479], ["Ga", 0.3315, 0.498, 0.5478], ["Ga", 0.4985, 0.8315, 0.5464], ["Ga", 0.5015, 0.3337, 0.5467], ["Ga", 0.6665, 0.6663, 0.5468], ["Ga", 0.8334, 0.0002, 0.5467], ["Ga", 0.6669, 0.1678, 0.5471], ["Ga", 0.8324, 0.5008, 0.5469], ["Ga", 0.9992, 0.8331, 0.5469], ["Ga", 0.9994, 0.3322, 0.5477], ["N", 0.0, 0.5, 0.5331], ["N", 0.1667, 0.8333, 0.5331], ["N", 0.0, 0.0, 0.5331], ["N", 0.1667, 0.3333, 0.5331], ["N", 0.3333, 0.6667, 0.5331], ["N", 0.3333, 0.1667, 0.5331], ["N", 0.5, 0.5, 0.5331], ["N", 0.6667, 0.8333, 0.5331], ["N", 0.5, 0.0, 0.5331], ["N", 0.6667, 0.3333, 0.5331], ["N", 0.8333, 0.6667, 0.5331], ["N", 0.8333, 0.1667, 0.5331], ["Ga", 0.0, 0.5, 0.491], ["Ga", 0.1667, 0.8333, 0.491], ["Ga", 0.0, 0.0, 0.491], ["Ga", 0.1667, 0.3333, 0.491], ["Ga", 0.3333, 0.6667, 0.491], ["Ga", 0.3333, 0.1667, 0.491], ["Ga", 0.5, 0.5, 0.491], ["Ga", 0.6667, 0.8333, 0.491], ["Ga", 0.5, 0.0, 0.491], ["Ga", 0.6667, 0.3333, 0.491], ["Ga", 0.8333, 0.6667, 0.491], ["Ga", 0.8333, 0.1667, 0.491], ["N", 0.1667, 0.6667, 0.4773], ["N", 0.3333, 1.0, 0.4773], ["N", 0.1667, 0.1667, 0.4773], ["N", 0.3333, 0.5, 0.4773], ["N", 0.5, 0.8333, 0.4773], ["N", 0.5, 0.3333, 0.4773], ["N", 0.6667, 0.6667, 0.4773], ["N", 0.8333, 1.0, 0.4773], ["N", 0.6667, 0.1667, 0.4773], ["N", 0.8333, 0.5, 0.4773], ["N", 0.0, 0.8333, 0.4773], ["N", 1.0, 0.3333, 0.4773], ["Ga", 0.1667, 0.6667, 0.4352], ["Ga", 0.3333, 1.0, 0.4352], ["Ga", 0.1667, 0.1667, 0.4352], ["Ga", 0.3333, 0.5, 0.4352], ["Ga", 0.5, 0.8333, 0.4352], ["Ga", 0.5, 0.3333, 0.4352], ["Ga", 0.6667, 0.6667, 0.4352], ["Ga", 0.8333, 1.0, 0.4352], ["Ga", 0.6667, 0.1667, 0.4352], ["Ga", 0.8333, 0.5, 0.4352], ["Ga", 0.0, 0.8333, 0.4352], ["Ga", 1.0, 0.3333, 0.4352], ["N", 0.0, 0.5, 0.4215], ["N", 0.1667, 0.8333, 0.4215], ["N", 0.0, 0.0, 0.4215], ["N", 0.1667, 0.3333, 0.4215], ["N", 0.3333, 0.6667, 0.4215], ["N", 0.3333, 0.1667, 0.4215], ["N", 0.5, 0.5, 0.4215], ["N", 0.6667, 0.8333, 0.4215], ["N", 0.5, 0.0, 0.4215], ["N", 0.6667, 0.3333, 0.4215], ["N", 0.8333, 0.6667, 0.4215], ["N", 0.8333, 0.1667, 0.4215], ["Ga", 0.0, 0.5, 0.3795], ["Ga", 0.1667, 0.8333, 0.3795], ["Ga", 0.0, 0.0, 0.3795], ["Ga", 0.1667, 0.3333, 0.3795], ["Ga", 0.3333, 0.6667, 0.3795], ["Ga", 0.3333, 0.1667, 0.3795], ["Ga", 0.5, 0.5, 0.3795], ["Ga", 0.6667, 0.8333, 0.3795], ["Ga", 0.5, 0.0, 0.3795], ["Ga", 0.6667, 0.3333, 0.3795], ["Ga", 0.8333, 0.6667, 0.3795], ["Ga", 0.8333, 0.1667, 0.3795], ["N", 0.1667, 0.6667, 0.3657], ["N", 0.3333, 1.0, 0.3657], ["N", 0.1667, 0.1667, 0.3657], ["N", 0.3333, 0.5, 0.3657], ["N", 0.5, 0.8333, 0.3657], ["N", 0.5, 0.3333, 0.3657], ["N", 0.6667, 0.6667, 0.3657], ["N", 0.8333, 1.0, 0.3657], ["N", 0.6667, 0.1667, 0.3657], ["N", 0.8333, 0.5, 0.3657], ["N", 0.0, 0.8333, 0.3657], ["N", 1.0, 0.3333, 0.3657], ["H", 0.3333, 1.0, 0.3438], ["H", 0.1667, 0.1667, 0.3438], ["H", 0.3333, 0.5, 0.3438], ["H", 0.5, 0.8333, 0.3438], ["H", 0.6667, 0.6667, 0.3438], ["H", 0.6667, 0.1667, 0.3438], ["H", 0.8333, 0.5, 0.3438], ["H", 0.0, 0.8333, 0.3438], ["H", 1.0, 0.3333, 0.3438], ["Ga", 0.0044, 0.5004, 0.0041], ["Ga", 0.1701, 0.8427, 0.9964], ["Ga", 0.0076, 0.0054, 0.0], ["Ga", 0.17, 0.3335, 0.0036], ["Ga", 0.3325, 0.6629, 0.0036], ["Ga", 0.3512, 0.1774, 0.9991], ["Ga", 0.501, 0.5023, 0.0003], ["Ga", 0.6672, 0.8341, 0.9974], ["Ga", 0.4949, 0.9852, 0.9979], ["Ga", 0.6767, 0.3343, 0.0023], ["Ga", 0.8346, 0.6643, 0.0022], ["Ga", 0.8366, 0.1662, 0.9998], ["N", 0.1692, 0.676, 0.0133], ["N", 0.3371, 0.0048, 0.0119], ["N", 0.1787, 0.1688, 0.0133], ["N", 0.3363, 0.4989, 0.0155], ["N", 0.5018, 0.8292, 0.0146], ["N", 0.5117, 0.341, 0.0143], ["N", 0.6681, 0.6683, 0.0131], ["N", 0.8378, 0.9995, 0.0127], ["N", 0.6631, 0.158, 0.0119], ["N", 0.839, 0.5018, 0.0163], ["N", 0.0019, 0.835, 0.0129], ["N", 0.0009, 0.3312, 0.0165], ["Ga", 0.1671, 0.6693, 0.0558], ["Ga", 0.3337, 0.0005, 0.0548], ["Ga", 0.1686, 0.1664, 0.0557], ["Ga", 0.3342, 0.4999, 0.0569], ["Ga", 0.5014, 0.8339, 0.056], ["Ga", 0.5012, 0.3344, 0.056], ["Ga", 0.6664, 0.6674, 0.0554], ["Ga", 0.8337, 0.9995, 0.0551], ["Ga", 0.6659, 0.1645, 0.0551], ["Ga", 0.8338, 0.5003, 0.0573], ["Ga", 0.0011, 0.8337, 0.0553], ["Ga", 0.9995, 0.3324, 0.0571], ["N", 0.0, 0.5, 0.0695], ["N", 0.1667, 0.8333, 0.0695], ["N", 0.0, 0.0, 0.0695], ["N", 0.1667, 0.3333, 0.0695], ["N", 0.3333, 0.6667, 0.0695], ["N", 0.3333, 0.1667, 0.0695], ["N", 0.5, 0.5, 0.0695], ["N", 0.6667, 0.8333, 0.0695], ["N", 0.5, 0.0, 0.0695], ["N", 0.6667, 0.3333, 0.0695], ["N", 0.8333, 0.6667, 0.0695], ["N", 0.8333, 0.1667, 0.0695], ["Ga", 0.0, 0.5, 0.1116], ["Ga", 0.1667, 0.8333, 0.1116], ["Ga", 0.0, 0.0, 0.1116], ["Ga", 0.1667, 0.3333, 0.1116], ["Ga", 0.3333, 0.6667, 0.1116], ["Ga", 0.3333, 0.1667, 0.1116], ["Ga", 0.5, 0.5, 0.1116], ["Ga", 0.6667, 0.8333, 0.1116], ["Ga", 0.5, 0.0, 0.1116], ["Ga", 0.6667, 0.3333, 0.1116], ["Ga", 0.8333, 0.6667, 0.1116], ["Ga", 0.8333, 0.1667, 0.1116], ["N", 0.1667, 0.6667, 0.1253], ["N", 0.3333, 1.0, 0.1253], ["N", 0.1667, 0.1667, 0.1253], ["N", 0.3333, 0.5, 0.1253], ["N", 0.5, 0.8333, 0.1253], ["N", 0.5, 0.3333, 0.1253], ["N", 0.6667, 0.6667, 0.1253], ["N", 0.8333, 1.0, 0.1253], ["N", 0.6667, 0.1667, 0.1253], ["N", 0.8333, 0.5, 0.1253], ["N", 0.0, 0.8333, 0.1253], ["N", 1.0, 0.3333, 0.1253], ["Ga", 0.1667, 0.6667, 0.1673], ["Ga", 0.3333, 1.0, 0.1673], ["Ga", 0.1667, 0.1667, 0.1673], ["Ga", 0.3333, 0.5, 0.1673], ["Ga", 0.5, 0.8333, 0.1673], ["Ga", 0.5, 0.3333, 0.1673], ["Ga", 0.6667, 0.6667, 0.1673], ["Ga", 0.8333, 1.0, 0.1673], ["Ga", 0.6667, 0.1667, 0.1673], ["Ga", 0.8333, 0.5, 0.1673], ["Ga", 0.0, 0.8333, 0.1673], ["Ga", 1.0, 0.3333, 0.1673], ["N", 0.0, 0.5, 0.1811], ["N", 0.1667, 0.8333, 0.1811], ["N", 0.0, 0.0, 0.1811], ["N", 0.1667, 0.3333, 0.1811], ["N", 0.3333, 0.6667, 0.1811], ["N", 0.3333, 0.1667, 0.1811], ["N", 0.5, 0.5, 0.1811], ["N", 0.6667, 0.8333, 0.1811], ["N", 0.5, 0.0, 0.1811], ["N", 0.6667, 0.3333, 0.1811], ["N", 0.8333, 0.6667, 0.1811], ["N", 0.8333, 0.1667, 0.1811], ["Ga", 0.0, 0.5, 0.2231], ["Ga", 0.1667, 0.8333, 0.2231], ["Ga", 0.0, 0.0, 0.2231], ["Ga", 0.1667, 0.3333, 0.2231], ["Ga", 0.3333, 0.6667, 0.2231], ["Ga", 0.3333, 0.1667, 0.2231], ["Ga", 0.5, 0.5, 0.2231], ["Ga", 0.6667, 0.8333, 0.2231], ["Ga", 0.5, 0.0, 0.2231], ["Ga", 0.6667, 0.3333, 0.2231], ["Ga", 0.8333, 0.6667, 0.2231], ["Ga", 0.8333, 0.1667, 0.2231], ["N", 0.1667, 0.6667, 0.2369], ["N", 0.3333, 1.0, 0.2369], ["N", 0.1667, 0.1667, 0.2369], ["N", 0.3333, 0.5, 0.2369], ["N", 0.5, 0.8333, 0.2369], ["N", 0.5, 0.3333, 0.2369], ["N", 0.6667, 0.6667, 0.2369], ["N", 0.8333, 1.0, 0.2369], ["N", 0.6667, 0.1667, 0.2369], ["N", 0.8333, 0.5, 0.2369], ["N", 0.0, 0.8333, 0.2369], ["N", 1.0, 0.3333, 0.2369], ["H", 0.3333, 1.0, 0.2588], ["H", 0.1667, 0.1667, 0.2588], ["H", 0.3333, 0.5, 0.2588], ["H", 0.5, 0.8333, 0.2588], ["H", 0.6667, 0.6667, 0.2588], ["H", 0.6667, 0.1667, 0.2588], ["H", 0.8333, 0.5, 0.2588], ["H", 0.0, 0.8333, 0.2588], ["H", 1.0, 0.3333, 0.2588], ["P", 0.0086, 0.4893, 0.7695], ["O", 0.0832, 0.4433, 0.8306], ["O", 0.1089, 0.9094, 0.7626], ["O", 0.1141, 0.9, 0.8741], ["Al", 0.0603, 0.5468, 0.9164], ["P", 0.2973, 0.2931, 0.7501], ["O", 0.3847, 0.5995, 0.8114], ["O", 0.728, 0.9097, 0.9149], ["O", 0.8733, 0.5341, 0.6833], ["O", 0.6287, 0.5554, 0.6904], ["P", 0.0285, 0.3453, 0.9535], ["O", 0.6072, 0.9591, 0.6834], ["O", 0.1853, 0.0583, 0.9173], ["O", 0.9146, 0.9249, 0.7413], ["O", 0.9422, 0.1441, 0.6999], ["O", 0.3652, 0.1238, 0.8778], ["O", 0.761, 0.0946, 0.6407], ["O", 0.0717, 0.3017, 0.8736], ["O", 0.0368, 0.4834, 0.9655], ["O", 0.2337, 0.0666, 0.6731], ["O", 0.2976, 0.6042, 0.6422], ["O", 0.604, 0.2342, 0.7661], ["O", 0.8229, 0.7122, 0.6429], ["O", 0.6979, 0.4203, 0.7298], ["P", 0.4001, 0.1664, 0.6696], ["O", 0.4951, 0.9601, 0.6391], ["O", 0.6888, 0.9354, 0.7374], ["P", 0.5486, 0.8903, 0.7514], ["P", 0.346, 0.7587, 0.9453], ["P", 0.6439, 0.6203, 0.8549], ["P", 0.1325, 0.4567, 0.8609], ["O", 0.9213, 0.0327, 0.8752], ["O", 0.7468, 0.7088, 0.8787], ["P", 0.4006, 0.6606, 0.841], ["O", 0.718, 0.6398, 0.8271], ["Al", 0.7919, 0.5744, 0.7994], ["O", 0.415, 0.3238, 0.9125], ["Al", 0.4995, 0.3044, 0.8801], ["O", 0.7521, 0.3648, 0.9649], ["O", 0.9443, 0.8525, 0.9211], ["O", 0.3367, 0.0243, 0.7849], ["O", 0.2175, 0.703, 0.9264], ["O", 0.0042, 0.1676, 0.8284], ["P", 0.0359, 0.1555, 0.8593], ["P", 0.8918, 0.8446, 0.6612], ["O", 0.6549, 0.9551, 0.9651], ["O", 0.5493, 0.4696, 0.8647], ["O", 0.2946, 0.5219, 0.8616], ["O", 0.9423, 0.5589, 0.7869], ["Al", 0.5142, 0.0899, 0.7886], ["O", 0.4486, 0.3107, 0.7445], ["O", 0.8913, 0.215, 0.9617], ["O", 0.5116, 0.4788, 0.6404], ["O", 0.1843, 0.8643, 0.6401], ["O", 0.0855, 0.5371, 0.8793], ["P", 0.6903, 0.2838, 0.8383], ["Al", 0.3344, 0.5844, 0.7744], ["O", 0.4709, 0.7328, 0.7586], ["P", 0.7859, 0.4912, 0.9461], ["O", 0.2422, 0.8586, 0.692], ["O", 0.9678, 0.9745, 0.6423], ["O", 0.9896, 0.5364, 0.6391], ["Al", 0.4276, 0.9078, 0.6953], ["P", 0.4765, 0.3538, 0.9423], ["O", 0.4815, 0.8079, 0.9262], ["O", 0.6435, 0.2864, 0.8698], ["O", 0.636, 0.7335, 0.9565], ["P", 0.5045, 0.4761, 0.673], ["O", 0.8864, 0.3225, 0.6706], ["P", 0.2086, 0.0443, 0.8824], ["O", 0.3246, 0.4255, 0.766], ["Al", 0.0253, 0.286, 0.6769], ["Al", 0.9463, 0.2857, 0.8159], ["O", 0.9508, 0.3366, 0.781], ["P", 0.6321, 0.8513, 0.9404], ["P", 0.9454, 0.8189, 0.7546], ["O", 0.1538, 0.4725, 0.6865], ["O", 0.377, 0.7757, 0.8475], ["O", 0.4239, 0.1774, 0.6373], ["O", 0.8087, 0.8582, 0.6852], ["O", 0.0161, 0.8398, 0.6791], ["O", 0.1533, 0.3342, 0.9642], ["O", 0.4314, 0.3096, 0.6818], ["O", 0.9342, 0.7107, 0.7329], ["O", 0.2155, 0.2538, 0.7239], ["O", 0.803, 0.239, 0.8384], ["P", 0.0708, 0.948, 0.9392], ["O", 0.3699, 0.8831, 0.9644], ["O", 0.546, 0.6882, 0.8537], ["P", 0.1711, 0.9017, 0.6705], ["O", 0.3658, 0.7179, 0.6904], ["O", 0.5619, 0.169, 0.8228], ["O", 0.0426, 0.379, 0.9219], ["O", 0.3846, 0.5057, 0.6817], ["O", 0.1027, 0.2777, 0.6443], ["O", 0.6385, 0.4721, 0.7783], ["P", 0.199, 0.0241, 0.7862], ["P", 0.629, 0.9642, 0.6512], ["O", 0.1295, 0.0003, 0.814], ["O", 0.4366, 0.2204, 0.96], ["O", 0.7517, 0.4277, 0.8253], ["O", 0.8638, 0.7477, 0.7817], ["O", 0.4553, 0.9236, 0.7326], ["O", 0.1747, 0.1577, 0.8669], ["O", 0.1684, 0.5688, 0.773], ["O", 0.0334, 0.032, 0.9601], ["O", 0.4535, 0.4521, 0.9613], ["O", 0.3384, 0.6428, 0.9643], ["Al", 0.8377, 0.9828, 0.7143], ["O", 0.9702, 0.4807, 0.7379], ["P", 0.8671, 0.4389, 0.6591], ["P", 0.6017, 0.3623, 0.7551], ["P", 0.2952, 0.5798, 0.6747], ["O", 0.2322, 0.1751, 0.7746], ["O", 0.8909, 0.523, 0.9223], ["O", 0.8273, 0.6234, 0.9632], ["O", 0.4682, 0.1014, 0.6865], ["Al", 0.8412, 0.8722, 0.8948], ["O", 0.7253, 0.3759, 0.6428], ["Al", 0.8691, 0.5408, 0.7201], ["O", 0.5682, 0.97, 0.7802], ["O", 0.6389, 0.4406, 0.9314], ["O", 0.6333, 0.8336, 0.6403], ["O", 0.1278, 0.8709, 0.9569]]}, "structure_after_r2scan": {"lattice_angstrom": [[9.567, 5.524, 0.0], [-9.567, 5.524, 0.0], [0.0, 0.0, 46.563]], "sites_fractional": [["Ga", 0.9954, 0.5014, 0.6014], ["Ga", 0.1639, 0.8331, 0.6005], ["Ga", 0.9962, 0.9989, 0.6029], ["Ga", 0.1539, 0.3266, 0.6079], ["Ga", 0.3285, 0.6593, 0.6036], ["Ga", 0.3376, 0.1674, 0.6013], ["Ga", 0.4952, 0.496, 0.6013], ["Ga", 0.6607, 0.83, 0.6007], ["Ga", 0.4937, 0.9957, 0.6002], ["Ga", 0.6681, 0.3365, 0.6037], ["Ga", 0.8299, 0.6699, 0.6035], ["Ga", 0.8247, 0.1593, 0.6035], ["N", 0.1662, 0.6665, 0.5891], ["N", 0.3301, 0.9983, 0.5875], ["N", 0.1665, 0.1653, 0.5909], ["N", 0.3242, 0.4906, 0.5899], ["N", 0.4917, 0.8257, 0.5875], ["N", 0.5024, 0.3341, 0.588], ["N", 0.6621, 0.6644, 0.5888], ["N", 0.8307, 0.9977, 0.5883], ["N", 0.6619, 0.1668, 0.589], ["N", 0.8298, 0.5052, 0.5883], ["N", 0.9969, 0.8328, 0.5887], ["N", 0.9908, 0.3299, 0.59], ["Ga", 0.1673, 0.6666, 0.547], ["Ga", 0.3332, 0.0001, 0.5461], ["Ga", 0.1667, 0.1673, 0.548], ["Ga", 0.3312, 0.498, 0.5478], ["Ga", 0.4984, 0.8316, 0.5464], ["Ga", 0.5014, 0.3337, 0.5467], ["Ga", 0.6665, 0.6663, 0.5469], ["Ga", 0.8333, 0.0002, 0.5468], ["Ga", 0.6668, 0.1677, 0.5472], ["Ga", 0.8324, 0.5009, 0.547], ["Ga", 0.9989, 0.8331, 0.5469], ["Ga", 0.9991, 0.3324, 0.5478], ["N", 0.0, 0.5, 0.5331], ["N", 0.1667, 0.8333, 0.5331], ["N", 0.0, 0.0, 0.5331], ["N", 0.1667, 0.3333, 0.5331], ["N", 0.3333, 0.6667, 0.5331], ["N", 0.3333, 0.1667, 0.5331], ["N", 0.5, 0.5, 0.5331], ["N", 0.6667, 0.8333, 0.5331], ["N", 0.5, 0.0, 0.5331], ["N", 0.6667, 0.3333, 0.5331], ["N", 0.8333, 0.6667, 0.5331], ["N", 0.8333, 0.1667, 0.5331], ["Ga", 0.0, 0.5, 0.491], ["Ga", 0.1667, 0.8333, 0.491], ["Ga", 0.0, 0.0, 0.491], ["Ga", 0.1667, 0.3333, 0.491], ["Ga", 0.3333, 0.6667, 0.491], ["Ga", 0.3333, 0.1667, 0.491], ["Ga", 0.5, 0.5, 0.491], ["Ga", 0.6667, 0.8333, 0.491], ["Ga", 0.5, 0.0, 0.491], ["Ga", 0.6667, 0.3333, 0.491], ["Ga", 0.8333, 0.6667, 0.491], ["Ga", 0.8333, 0.1667, 0.491], ["N", 0.1667, 0.6667, 0.4773], ["N", 0.3333, 1.0, 0.4773], ["N", 0.1667, 0.1667, 0.4773], ["N", 0.3333, 0.5, 0.4773], ["N", 0.5, 0.8333, 0.4773], ["N", 0.5, 0.3333, 0.4773], ["N", 0.6667, 0.6667, 0.4773], ["N", 0.8333, 1.0, 0.4773], ["N", 0.6667, 0.1667, 0.4773], ["N", 0.8333, 0.5, 0.4773], ["N", 0.0, 0.8333, 0.4773], ["N", 1.0, 0.3333, 0.4773], ["Ga", 0.1667, 0.6667, 0.4352], ["Ga", 0.3333, 1.0, 0.4352], ["Ga", 0.1667, 0.1667, 0.4352], ["Ga", 0.3333, 0.5, 0.4352], ["Ga", 0.5, 0.8333, 0.4352], ["Ga", 0.5, 0.3333, 0.4352], ["Ga", 0.6667, 0.6667, 0.4352], ["Ga", 0.8333, 1.0, 0.4352], ["Ga", 0.6667, 0.1667, 0.4352], ["Ga", 0.8333, 0.5, 0.4352], ["Ga", 0.0, 0.8333, 0.4352], ["Ga", 1.0, 0.3333, 0.4352], ["N", 0.0, 0.5, 0.4215], ["N", 0.1667, 0.8333, 0.4215], ["N", 0.0, 0.0, 0.4215], ["N", 0.1667, 0.3333, 0.4215], ["N", 0.3333, 0.6667, 0.4215], ["N", 0.3333, 0.1667, 0.4215], ["N", 0.5, 0.5, 0.4215], ["N", 0.6667, 0.8333, 0.4215], ["N", 0.5, 0.0, 0.4215], ["N", 0.6667, 0.3333, 0.4215], ["N", 0.8333, 0.6667, 0.4215], ["N", 0.8333, 0.1667, 0.4215], ["Ga", 0.0, 0.5, 0.3795], ["Ga", 0.1667, 0.8333, 0.3795], ["Ga", 0.0, 0.0, 0.3795], ["Ga", 0.1667, 0.3333, 0.3795], ["Ga", 0.3333, 0.6667, 0.3795], ["Ga", 0.3333, 0.1667, 0.3795], ["Ga", 0.5, 0.5, 0.3795], ["Ga", 0.6667, 0.8333, 0.3795], ["Ga", 0.5, 0.0, 0.3795], ["Ga", 0.6667, 0.3333, 0.3795], ["Ga", 0.8333, 0.6667, 0.3795], ["Ga", 0.8333, 0.1667, 0.3795], ["N", 0.1667, 0.6667, 0.3657], ["N", 0.3333, 1.0, 0.3657], ["N", 0.1667, 0.1667, 0.3657], ["N", 0.3333, 0.5, 0.3657], ["N", 0.5, 0.8333, 0.3657], ["N", 0.5, 0.3333, 0.3657], ["N", 0.6667, 0.6667, 0.3657], ["N", 0.8333, 1.0, 0.3657], ["N", 0.6667, 0.1667, 0.3657], ["N", 0.8333, 0.5, 0.3657], ["N", 0.0, 0.8333, 0.3657], ["N", 1.0, 0.3333, 0.3657], ["H", 0.3333, 1.0, 0.3438], ["H", 0.1667, 0.1667, 0.3438], ["H", 0.3333, 0.5, 0.3438], ["H", 0.5, 0.8333, 0.3438], ["H", 0.6667, 0.6667, 0.3438], ["H", 0.6667, 0.1667, 0.3438], ["H", 0.8333, 0.5, 0.3438], ["H", 0.0, 0.8333, 0.3438], ["H", 1.0, 0.3333, 0.3438], ["Ga", 0.0058, 0.5001, 0.0041], ["Ga", 0.1752, 0.8418, 0.9935], ["Ga", 0.006, 0.0038, 0.9995], ["Ga", 0.1703, 0.3338, 0.0028], ["Ga", 0.3327, 0.6634, 0.0025], ["Ga", 0.3481, 0.1773, 0.9987], ["Ga", 0.502, 0.5015, 0.0006], ["Ga", 0.667, 0.831, 0.0011], ["Ga", 0.5042, 0.9943, 0.9968], ["Ga", 0.6769, 0.3352, 0.0025], ["Ga", 0.8358, 0.6637, 0.001], ["Ga", 0.8371, 0.1687, 0.0004], ["N", 0.1695, 0.6744, 0.0135], ["N", 0.3405, 0.0066, 0.0108], ["N", 0.1765, 0.1682, 0.0132], ["N", 0.3372, 0.4994, 0.0151], ["N", 0.501, 0.832, 0.0142], ["N", 0.5106, 0.3397, 0.0142], ["N", 0.6695, 0.6663, 0.0137], ["N", 0.8362, 0.9999, 0.0128], ["N", 0.6676, 0.1633, 0.0134], ["N", 0.8404, 0.5027, 0.0159], ["N", 0.0042, 0.8342, 0.0118], ["N", 0.0029, 0.3313, 0.0166], ["Ga", 0.1671, 0.6693, 0.0555], ["Ga", 0.334, 0.0004, 0.0541], ["Ga", 0.1684, 0.1666, 0.0556], ["Ga", 0.3339, 0.5, 0.0566], ["Ga", 0.5002, 0.8342, 0.0559], ["Ga", 0.5008, 0.3339, 0.056], ["Ga", 0.6669, 0.6664, 0.0559], ["Ga", 0.8341, 0.0003, 0.0554], ["Ga", 0.6662, 0.1652, 0.0555], ["Ga", 0.8341, 0.5006, 0.057], ["Ga", 0.0016, 0.8334, 0.0546], ["Ga", 1.0, 0.3327, 0.0572], ["N", 0.0, 0.5, 0.0695], ["N", 0.1667, 0.8333, 0.0695], ["N", 0.0, 0.0, 0.0695], ["N", 0.1667, 0.3333, 0.0695], ["N", 0.3333, 0.6667, 0.0695], ["N", 0.3333, 0.1667, 0.0695], ["N", 0.5, 0.5, 0.0695], ["N", 0.6667, 0.8333, 0.0695], ["N", 0.5, 0.0, 0.0695], ["N", 0.6667, 0.3333, 0.0695], ["N", 0.8333, 0.6667, 0.0695], ["N", 0.8333, 0.1667, 0.0695], ["Ga", 0.0, 0.5, 0.1116], ["Ga", 0.1667, 0.8333, 0.1116], ["Ga", 0.0, 0.0, 0.1116], ["Ga", 0.1667, 0.3333, 0.1116], ["Ga", 0.3333, 0.6667, 0.1116], ["Ga", 0.3333, 0.1667, 0.1116], ["Ga", 0.5, 0.5, 0.1116], ["Ga", 0.6667, 0.8333, 0.1116], ["Ga", 0.5, 0.0, 0.1116], ["Ga", 0.6667, 0.3333, 0.1116], ["Ga", 0.8333, 0.6667, 0.1116], ["Ga", 0.8333, 0.1667, 0.1116], ["N", 0.1667, 0.6667, 0.1253], ["N", 0.3333, 1.0, 0.1253], ["N", 0.1667, 0.1667, 0.1253], ["N", 0.3333, 0.5, 0.1253], ["N", 0.5, 0.8333, 0.1253], ["N", 0.5, 0.3333, 0.1253], ["N", 0.6667, 0.6667, 0.1253], ["N", 0.8333, 1.0, 0.1253], ["N", 0.6667, 0.1667, 0.1253], ["N", 0.8333, 0.5, 0.1253], ["N", 0.0, 0.8333, 0.1253], ["N", 1.0, 0.3333, 0.1253], ["Ga", 0.1667, 0.6667, 0.1673], ["Ga", 0.3333, 1.0, 0.1673], ["Ga", 0.1667, 0.1667, 0.1673], ["Ga", 0.3333, 0.5, 0.1673], ["Ga", 0.5, 0.8333, 0.1673], ["Ga", 0.5, 0.3333, 0.1673], ["Ga", 0.6667, 0.6667, 0.1673], ["Ga", 0.8333, 1.0, 0.1673], ["Ga", 0.6667, 0.1667, 0.1673], ["Ga", 0.8333, 0.5, 0.1673], ["Ga", 0.0, 0.8333, 0.1673], ["Ga", 1.0, 0.3333, 0.1673], ["N", 0.0, 0.5, 0.1811], ["N", 0.1667, 0.8333, 0.1811], ["N", 0.0, 0.0, 0.1811], ["N", 0.1667, 0.3333, 0.1811], ["N", 0.3333, 0.6667, 0.1811], ["N", 0.3333, 0.1667, 0.1811], ["N", 0.5, 0.5, 0.1811], ["N", 0.6667, 0.8333, 0.1811], ["N", 0.5, 0.0, 0.1811], ["N", 0.6667, 0.3333, 0.1811], ["N", 0.8333, 0.6667, 0.1811], ["N", 0.8333, 0.1667, 0.1811], ["Ga", 0.0, 0.5, 0.2231], ["Ga", 0.1667, 0.8333, 0.2231], ["Ga", 0.0, 0.0, 0.2231], ["Ga", 0.1667, 0.3333, 0.2231], ["Ga", 0.3333, 0.6667, 0.2231], ["Ga", 0.3333, 0.1667, 0.2231], ["Ga", 0.5, 0.5, 0.2231], ["Ga", 0.6667, 0.8333, 0.2231], ["Ga", 0.5, 0.0, 0.2231], ["Ga", 0.6667, 0.3333, 0.2231], ["Ga", 0.8333, 0.6667, 0.2231], ["Ga", 0.8333, 0.1667, 0.2231], ["N", 0.1667, 0.6667, 0.2369], ["N", 0.3333, 1.0, 0.2369], ["N", 0.1667, 0.1667, 0.2369], ["N", 0.3333, 0.5, 0.2369], ["N", 0.5, 0.8333, 0.2369], ["N", 0.5, 0.3333, 0.2369], ["N", 0.6667, 0.6667, 0.2369], ["N", 0.8333, 1.0, 0.2369], ["N", 0.6667, 0.1667, 0.2369], ["N", 0.8333, 0.5, 0.2369], ["N", 0.0, 0.8333, 0.2369], ["N", 1.0, 0.3333, 0.2369], ["H", 0.3333, 1.0, 0.2588], ["H", 0.1667, 0.1667, 0.2588], ["H", 0.3333, 0.5, 0.2588], ["H", 0.5, 0.8333, 0.2588], ["H", 0.6667, 0.6667, 0.2588], ["H", 0.6667, 0.1667, 0.2588], ["H", 0.8333, 0.5, 0.2588], ["H", 0.0, 0.8333, 0.2588], ["H", 1.0, 0.3333, 0.2588], ["P", 0.9871, 0.4811, 0.7689], ["O", 0.0683, 0.4314, 0.8285], ["O", 0.0961, 0.9046, 0.7625], ["O", 0.1208, 0.8923, 0.8753], ["Al", 0.0391, 0.532, 0.9137], ["P", 0.2811, 0.286, 0.7482], ["O", 0.3596, 0.5784, 0.8094], ["O", 0.7084, 0.9429, 0.9172], ["O", 0.8606, 0.5305, 0.6834], ["O", 0.6228, 0.5637, 0.6894], ["P", 0.0223, 0.3421, 0.9533], ["O", 0.6036, 0.9559, 0.6832], ["O", 0.1626, 0.0585, 0.9162], ["O", 0.9027, 0.9227, 0.7415], ["O", 0.9311, 0.1412, 0.6997], ["O", 0.3512, 0.1346, 0.8785], ["O", 0.7562, 0.0922, 0.6403], ["O", 0.0614, 0.2957, 0.8722], ["O", 0.0252, 0.4768, 0.9653], ["O", 0.2325, 0.0675, 0.6735], ["O", 0.2907, 0.6013, 0.6417], ["O", 0.6042, 0.2421, 0.767], ["O", 0.8217, 0.7142, 0.6427], ["O", 0.6769, 0.4254, 0.73], ["P", 0.3989, 0.166, 0.6696], ["O", 0.4905, 0.956, 0.6389], ["O", 0.6748, 0.9277, 0.7375], ["P", 0.5355, 0.8877, 0.7514], ["P", 0.3164, 0.7406, 0.945], ["P", 0.6276, 0.6277, 0.8553], ["P", 0.116, 0.4478, 0.8589], ["O", 0.8948, 0.0322, 0.8755], ["O", 0.7125, 0.7197, 0.8809], ["P", 0.3784, 0.6525, 0.8375], ["O", 0.7174, 0.6479, 0.8299], ["Al", 0.7786, 0.5747, 0.8001], ["O", 0.398, 0.3378, 0.9125], ["Al", 0.4857, 0.313, 0.8804], ["O", 0.7384, 0.3574, 0.9644], ["O", 0.9171, 0.8607, 0.9208], ["O", 0.33, 0.0377, 0.7816], ["O", 0.1977, 0.6823, 0.9238], ["O", 0.977, 0.1546, 0.8277], ["P", 0.0127, 0.1455, 0.8584], ["P", 0.8889, 0.8455, 0.6614], ["O", 0.6088, 0.0105, 0.9612], ["O", 0.5329, 0.4764, 0.8648], ["O", 0.2782, 0.5211, 0.8603], ["O", 0.9241, 0.5528, 0.7866], ["Al", 0.5042, 0.0932, 0.788], ["O", 0.4317, 0.2981, 0.7473], ["O", 0.8882, 0.2091, 0.9621], ["O", 0.5058, 0.4748, 0.64], ["O", 0.178, 0.8686, 0.6396], ["O", 0.0602, 0.5221, 0.8769], ["P", 0.6727, 0.2832, 0.8385], ["Al", 0.3139, 0.577, 0.7726], ["O", 0.453, 0.7304, 0.7589], ["P", 0.7685, 0.4811, 0.9452], ["O", 0.2383, 0.8547, 0.691], ["O", 0.9648, 0.9746, 0.6422], ["O", 0.9826, 0.5363, 0.6393], ["Al", 0.4235, 0.9049, 0.6945], ["P", 0.4656, 0.3603, 0.9415], ["O", 0.4587, 0.8144, 0.9274], ["O", 0.6253, 0.2888, 0.8698], ["O", 0.6355, 0.7995, 0.9616], ["P", 0.4991, 0.4755, 0.6726], ["O", 0.8794, 0.3213, 0.6705], ["P", 0.1951, 0.0399, 0.8821], ["O", 0.304, 0.4211, 0.7619], ["Al", 0.017, 0.2831, 0.6769], ["Al", 0.9231, 0.2762, 0.815], ["O", 0.9282, 0.3278, 0.7802], ["P", 0.61, 0.8976, 0.9425], ["P", 0.9324, 0.8163, 0.7548], ["O", 0.146, 0.4712, 0.6859], ["O", 0.351, 0.7669, 0.8414], ["O", 0.4201, 0.1768, 0.6373], ["O", 0.804, 0.8586, 0.6849], ["O", 0.0131, 0.8413, 0.6794], ["O", 0.151, 0.3358, 0.9634], ["O", 0.4362, 0.3107, 0.6818], ["O", 0.9204, 0.7086, 0.7329], ["O", 0.2132, 0.2458, 0.7204], ["O", 0.7868, 0.2399, 0.8389], ["P", 0.0501, 0.9479, 0.9381], ["O", 0.3208, 0.8517, 0.9654], ["O", 0.5276, 0.6898, 0.8494], ["P", 0.1676, 0.9025, 0.6705], ["O", 0.3637, 0.7147, 0.6896], ["O", 0.5461, 0.1668, 0.8228], ["O", 0.0283, 0.3695, 0.9215], ["O", 0.372, 0.4949, 0.6804], ["O", 0.0918, 0.2755, 0.6437], ["O", 0.6225, 0.4744, 0.7792], ["P", 0.1874, 0.0254, 0.785], ["P", 0.6253, 0.9614, 0.651], ["O", 0.1249, 0.0014, 0.8135], ["O", 0.4132, 0.2252, 0.9591], ["O", 0.7337, 0.4261, 0.8253], ["O", 0.8505, 0.7455, 0.7818], ["O", 0.446, 0.9225, 0.7318], ["O", 0.1452, 0.1353, 0.8644], ["O", 0.1472, 0.5593, 0.7714], ["O", 0.0238, 0.0356, 0.9602], ["O", 0.473, 0.4753, 0.9607], ["O", 0.3228, 0.6296, 0.9631], ["Al", 0.8261, 0.9804, 0.7143], ["O", 0.9459, 0.472, 0.7375], ["P", 0.8598, 0.4376, 0.6592], ["P", 0.5887, 0.3639, 0.7564], ["P", 0.2886, 0.576, 0.6743], ["O", 0.2029, 0.1685, 0.7724], ["O", 0.8764, 0.5166, 0.9219], ["O", 0.797, 0.6105, 0.9622], ["O", 0.4663, 0.0986, 0.6858], ["Al", 0.8057, 0.8824, 0.8972], ["O", 0.7197, 0.3742, 0.6423], ["Al", 0.8497, 0.5383, 0.72], ["O", 0.5565, 0.9716, 0.7797], ["O", 0.6241, 0.4224, 0.9287], ["O", 0.6305, 0.8319, 0.6399], ["O", 0.1014, 0.8624, 0.9541]]}, "definitions": "The barrier for holes is the channel's valence edge less the insulator's, and that for electrons is the insulator's conduction edge less the channel's. By our own rule, the glass's valence edge passes over one filled level for every 20 anions, which in oxides usually puts it 0.2 to 0.7 eV under the highest, and with nitrogen can put it further. Its conduction edge passes over up to as many empty levels that are spread over fewer than ten atoms.", "run_times": ["r²SCAN and HSE06 on the channel's crystal (4 atoms): 11 s on 16 vCPUs (Intel Xeon).", "melt, quench and vibrations of the glass with PET-MAD, 6 runs (115 atoms): 2,138 to 3,183 s each on 4 vCPUs (AMD EPYC).", "r²SCAN relaxation of the glass in the DFT code, 6 runs (115 atoms): 130 to 1,609 s each on 16 vCPUs (AMD EPYC, Intel Xeon).", "levels of the glass in the DFT code, once with HSE06 and twice with dielectric-dependent PBE0, 6 runs (115 atoms): 221 to 770 s each on 16 vCPUs (AMD EPYC, Intel Xeon).", "melt and quench of the insulator on the channel with PET-MAD, 10 runs (292 atoms): 754 to 2,223 s each on 16 vCPUs (AMD EPYC, Intel Xeon).", "r²SCAN relaxation of the stack in the DFT code, 10 runs (382 atoms): 511 to 1,239 s each on 16 vCPUs (AMD EPYC, Intel Xeon)."]}